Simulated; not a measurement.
{"material": "Zr₂Ni on InAlAs₂(001)", "family": "metallic compounds on III–V and II–VI semiconductors", "design": {"semiconductor": "InAlAs2", "face": "(001)", "contact": "Zr2Ni"}, "name": "Zr₂Ni on InAlAs₂(001)", "semiconductor": "InAlAs2", "semiconductor_face": "(001)", "contact": "Zr2Ni", "contact_structure": "relaxed from COD 1539772", "contact_space_group": "I4/mcm", "spin": "none, so any magnetic order is left out", "terminating_element": null, "segregated_element": null, "method": "Periodic cells of alternating semiconductor and contact, each with two interfaces and its own orientation of the contact, which takes the strain. The learned potential PET-MAD chose each cell's endings and arrangement. Our DFT code then relaxed all but the semiconductor's middle in r²SCAN (PAW, 480 eV). A barrier joins r²SCAN's Fermi level to the bulk's HSE06 band edges through the electrostatic potential in that middle, with spin–orbit coupling in the valence edge. It and the interface energy are means of the cell's two interfaces. The interface energy is against the bulk semiconductor and the strained contact, whose strain energy is the learned potential's, at the chemical potentials given, which are in the middle of any range that is left free, and against the pure element for any added atoms. That with no reservoir has each cell at the potentials that favour it least, of those that the two crystals allow with the difference between the two mixed elements held as given. A relaxation has settled once its forces are under 0.12 eV/Å and the next step promises under 0.03 eV, or once they are under 0.35 eV/Å and two steps have gained under 0.03 eV.", "check_against_measurements": {"summary": "This method failed its comparison with measurements on such contacts. Against 47 published barriers of cleanly laid contacts on III–V crystals, nearly all pure metals and two on an antimony-covered face, it was 0.30 eV off (root mean square), and 0.19 eV too low on average. The difference between two contacts on one crystal was 0.22 eV off, which is worse than the 0.17 eV of predicting none, though the difference between two semiconductors under one metal did beat that. These compounds, the ordered alloys and interface energies are unchecked. So these values are this method's, and aren't known to be a real contact's.", "properties": {}}, "notes": ["arsenic's chemical potential is against its layers as r²SCAN relaxed them, which lie much further apart than in grey arsenic", "every interface is clean and at 0 K; the search lets the outer 3 to 4 Å of each crystal mix, which for a reactive metal can take up most or all of the contact, as that may be only 11 Å thick", "the search is short and can miss the lowest arrangement, and the barriers have no image lowering or band bending", "the k-mesh is shifted to leave out the zone's centre, so states at a band's very edge aren't sampled; a negative barrier means that the Fermi level lies in the band, and its size is rough", "VASP supplied the band edges' small steps from the k-mesh to the true extrema, and the spin–orbit shift", "the two mixed elements' chemical potentials differ as the energies of formation of InAs and AlAs do, or as nearly as the contact allows", "InAlAs₂ is an ordered crystal, which stands for the alloy with equal parts"], "caution": "Some of these results are doubtful; see the notes after them.", "electron_barrier_eV": 0.47, "hole_barrier_eV": 0.89, "hse06_band_gap_eV": 1.36, "interface_energy_J_per_m2": -0.3, "interface_energy_with_no_reservoir_J_per_m2": -0.11, "values_are": "means over the cells", "cells_without_a_result": 0, "barrier_standard_error_eV": 0.11, "barrier_standard_error_is": "from the difference between a cell's two interfaces", "chemical_potentials_against_the_elements_eV": {"In": -0.37, "Al": -0.85, "As": -0.37, "Zr": -0.23, "Ni": -0.47}, "cells": [{"contact_face": "(001)", "contact_strains_percent": [1.5, 1.5], "area_angstrom2": 86.3, "formula": "Al20As45In20Ni20Zr40", "electron_barrier_eV": 0.46, "hole_barrier_eV": 0.9, "interface_energy_J_per_m2": -0.38, "rough_electron_barriers_at_the_semiconductors_upper_and_lower_faces_from_the_field_in_its_middle_eV": [0.25, 0.67], "k_mesh": [4, 4, 1], "largest_force_eV_per_angstrom": 0.082, "relaxation_settled": true, "thickest_mixed_layer_angstrom": 2.9, "contact_atoms": 60, "contact_atoms_over_3.6_angstrom_from_the_semiconductors": 27, "structure_from_the_learned_potential": {"lattice_angstrom": [[4.156, 8.311, 0.0], [-8.311, 4.156, 0.0], [3.165, 1.849, 37.231]], "species": ["Zr", "Zr", "Zr", "Zr", "Zr", "Zr", "Zr", "Zr", "Ni", "Ni", "Ni", "Ni", "As", "As", "As", "As", "Zr", "Zr", "Zr", "Zr", "As", "Zr", "Zr", "In", "Zr", "In", "In", "In", "In", "As", "As", "As", "As", "As", "Al", "Al", "Al", "Al", "Al", "As", "As", "As", "As", "As", "In", "In", "In", "In", "In", "As", "As", "As", "As", "As", "Al", "Al", "Al", "Al", "Al", "As", "As", "As", "As", "As", "In", "In", "In", "In", "In", "As", "As", "As", "As", "As", "Al", "Al", "Al", "Al", "Al", "As", "As", "As", "As", "As", "In", "In", "In", "In", "In", "As", "As", "As", "As", "As", "Al", "Al", "Al", "Al", "Zr", "Al", "Ni", "As", "As", "As", "As", "As", "Ni", "Ni", "Ni", "Zr", "Zr", "Zr", "Zr", "Zr", "Zr", "Zr", "Zr", "Ni", "Ni", "Ni", "Ni", "Zr", "Zr", "Zr", "Zr", "Zr", "Zr", "Zr", "Zr", "Ni", "Ni", "Ni", "Ni", "Zr", "Zr", "Zr", "Zr", "Zr", "Zr", "Zr", "Zr", "Ni", "Ni", "Ni", "Ni"], "cartesian_positions_angstrom": [[-6.911, 4.804, -15.536], [-0.848, 10.249, -15.512], [1.093, 3.996, -15.493], [-0.792, 6.826, -15.459], [-3.596, 4.707, -15.43], [-3.602, 8.304, -15.302], [2.66, 6.813, -15.169], [-1.461, 1.902, -15.305], [-2.979, 10.71, -14.149], [-5.239, 6.39, -14.099], [0.772, 8.522, -14.15], [-1.347, 4.298, -13.885], [-2.642, 6.407, -13.467], [2.702, 4.54, -13.412], [-0.123, 0.111, -13.325], [-3.322, 2.632, -13.372], [-1.405, 8.816, -12.723], [-5.568, 4.014, -12.698], [0.498, 5.973, -12.818], [0.758, 2.563, -12.7], [-0.878, 4.307, -11.452], [-4.197, 10.27, -11.774], [-4.375, 7.096, -11.52], [1.75, 8.326, -11.573], [-2.651, 2.689, -10.563], [-1.474, 6.957, -10.316], [-1.709, 10.676, -10.164], [1.857, 5.592, -10.019], [-6.443, 5.43, -10.089], [-4.063, 6.268, -8.858], [-3.95, 2.063, -8.366], [-4.057, 10.382, -8.779], [-0.372, 2.049, -8.825], [0.017, 6.22, -8.296], [-4.148, 4.254, -7.264], [-4.134, 8.306, -7.364], [-0.044, 0.035, -7.386], [-0.048, 3.991, -7.243], [0.06, 8.314, -7.037], [-6.268, 4.189, -5.976], [-6.216, 8.287, -5.964], [2.171, 8.306, -5.847], [-2.1, 4.159, -5.877], [-2.115, 8.309, -5.901], [-2.078, 10.389, -4.298], [-6.233, 6.233, -4.298], [2.078, 6.233, -4.298], [-2.078, 2.078, -4.298], [-2.078, 6.233, -4.298], [-4.156, 2.078, -2.695], [-4.156, 6.233, -2.695], [-4.156, 10.389, -2.695], [0.0, 2.078, -2.695], [0.0, 6.233, -2.695], [-4.156, 4.156, -1.348], [-4.156, 8.311, -1.348], [0.0, 0.0, -1.348], [0.0, 4.156, -1.348], [0.0, 8.311, -1.348], [-6.233, 4.156, 0.0], [-6.233, 8.311, 0.0], [2.078, 8.311, 0.0], [-2.078, 4.156, 0.0], [-2.078, 8.311, 0.0], [-2.078, 10.389, 1.603], [-6.233, 6.233, 1.603], [2.078, 6.233, 1.603], [-2.078, 2.078, 1.603], [-2.078, 6.233, 1.603], [-4.156, 2.078, 3.206], [-4.156, 6.233, 3.206], [-4.156, 10.389, 3.206], [0.0, 2.078, 3.206], [0.0, 6.233, 3.206], [-4.156, 4.156, 4.554], [-4.156, 8.311, 4.554], [0.0, 0.0, 4.554], [0.0, 4.156, 4.554], [0.0, 8.311, 4.554], [-6.238, 4.153, 5.882], [-6.24, 8.33, 5.952], [2.066, 8.228, 5.923], [-2.067, 4.196, 5.892], [-2.068, 8.32, 5.95], [-2.037, 2.064, 7.369], [-6.203, 6.209, 7.478], [-2.116, 10.431, 7.514], [-2.061, 6.237, 7.543], [2.066, 6.213, 7.633], [-4.087, 2.32, 8.944], [-0.016, 1.762, 8.995], [-4.148, 6.372, 9.128], [-0.04, 6.013, 9.232], [-4.133, 10.31, 9.252], [0.005, 3.772, 10.263], [-4.083, 4.344, 10.405], [3.976, 8.202, 10.607], [-4.306, 8.283, 10.658], [-0.44, 9.877, 11.375], [-0.255, 6.459, 11.658], [-3.535, 10.272, 11.848], [-6.298, 3.93, 11.861], [1.856, 8.577, 11.883], [-1.859, 4.11, 11.912], [-6.414, 7.886, 11.909], [-2.252, 8.181, 12.277], [2.055, 6.18, 12.66], [-0.146, 2.3, 12.65], [-4.11, 3.958, 12.762], [3.789, 7.947, 13.787], [-4.573, 8.692, 13.906], [-5.996, 5.826, 13.869], [-2.568, 5.935, 13.923], [-2.454, 2.288, 13.972], [0.243, 4.57, 13.966], [0.272, 7.872, 14.062], [-1.776, 10.553, 14.093], [-0.032, 2.042, 15.23], [-4.222, 4.128, 15.279], [2.046, 6.195, 15.277], [-2.182, 8.281, 15.506], [-3.985, 6.558, 16.524], [2.376, 8.627, 16.541], [-1.807, 3.826, 16.545], [-3.89, 10.071, 16.586], [-0.324, 9.993, 16.631], [1.67, 3.762, 16.543], [-6.652, 4.437, 16.54], [-0.446, 6.482, 16.58], [-0.044, 2.039, 17.861], [-2.154, 8.294, 17.947], [-4.25, 4.136, 17.89], [2.001, 6.197, 17.899], [0.253, 4.448, 19.206], [-1.847, 10.733, 19.233], [-5.952, 5.858, 19.255], [0.306, 7.985, 19.191], [3.775, 7.943, 19.198], [-2.441, 5.835, 19.129], [-2.508, 2.359, 19.164], [-4.616, 8.582, 19.165], [-4.267, 4.138, 20.494], [1.93, 6.169, 20.513], [0.001, 2.048, 20.508], [-2.085, 8.339, 20.497]]}, "structure_relaxed_in_r2scan": {"lattice_angstrom": [[4.156, 8.311, 0.0], [-8.311, 4.156, 0.0], [3.197, 1.832, 37.134]], "species": ["Zr", "Zr", "Zr", "Zr", "Zr", "Zr", "Zr", "Zr", "Ni", "Ni", "Ni", "Ni", "As", "As", "As", "As", "Zr", "Zr", "Zr", "Zr", "As", "Zr", "Zr", "In", "Zr", "In", "In", "In", "In", "As", "As", "As", "As", "As", "Al", "Al", "Al", "Al", "Al", "As", "As", "As", "As", "As", "In", "In", "In", "In", "In", "As", "As", "As", "As", "As", "Al", "Al", "Al", "Al", "Al", "As", "As", "As", "As", "As", "In", "In", "In", "In", "In", "As", "As", "As", "As", "As", "Al", "Al", "Al", "Al", "Al", "As", "As", "As", "As", "As", "In", "In", "In", "In", "In", "As", "As", "As", "As", "As", "Al", "Al", "Al", "Al", "Zr", "Al", "Ni", "As", "As", "As", "As", "As", "Ni", "Ni", "Ni", "Zr", "Zr", "Zr", "Zr", "Zr", "Zr", "Zr", "Zr", "Ni", "Ni", "Ni", "Ni", "Zr", "Zr", "Zr", "Zr", "Zr", "Zr", "Zr", "Zr", "Ni", "Ni", "Ni", "Ni", "Zr", "Zr", "Zr", "Zr", "Zr", "Zr", "Zr", "Zr", "Ni", "Ni", "Ni", "Ni"], "cartesian_positions_angstrom": [[-6.918, 4.82, -15.495], [-0.866, 10.266, -15.475], [1.119, 4.035, -15.515], [-0.797, 6.874, -15.51], [-3.621, 4.718, -15.366], [-3.582, 8.314, -15.333], [2.644, 6.826, -15.226], [-1.452, 1.935, -15.263], [-3.027, 10.692, -14.127], [-5.24, 6.44, -14.087], [0.803, 8.521, -14.1], [-1.362, 4.307, -13.899], [-2.596, 6.476, -13.478], [2.724, 4.636, -13.433], [-0.186, 0.139, -13.298], [-3.38, 2.639, -13.339], [-1.389, 8.841, -12.662], [-5.656, 3.981, -12.691], [0.408, 5.972, -12.942], [0.797, 2.601, -12.756], [-0.898, 4.257, -11.468], [-4.231, 10.324, -11.69], [-4.403, 7.161, -11.539], [1.66, 8.113, -11.402], [-2.646, 2.526, -10.569], [-1.486, 6.917, -10.33], [-1.726, 10.694, -10.088], [1.84, 5.125, -10.095], [-6.47, 5.503, -10.096], [-4.057, 6.281, -8.836], [-3.946, 2.089, -8.341], [-4.071, 10.445, -8.761], [-0.364, 2.028, -8.753], [0.076, 6.168, -8.368], [-4.144, 4.285, -7.251], [-4.115, 8.338, -7.386], [-0.034, 0.036, -7.349], [-0.045, 4.004, -7.226], [0.08, 8.258, -7.087], [-6.26, 4.188, -5.945], [-6.2, 8.292, -5.954], [2.161, 8.302, -5.837], [-2.099, 4.162, -5.86], [-2.092, 8.308, -5.91], [-2.078, 10.389, -4.298], [-6.233, 6.233, -4.298], [2.078, 6.233, -4.298], [-2.078, 2.078, -4.298], [-2.078, 6.233, -4.298], [-4.156, 2.078, -2.695], [-4.156, 6.233, -2.695], [-4.156, 10.389, -2.695], [0.0, 2.078, -2.695], [0.0, 6.233, -2.695], [-4.156, 4.156, -1.348], [-4.156, 8.311, -1.348], [0.0, 0.0, -1.348], [0.0, 4.156, -1.348], [0.0, 8.311, -1.348], [-6.233, 4.156, 0.0], [-6.233, 8.311, 0.0], [2.078, 8.311, 0.0], [-2.078, 4.156, 0.0], [-2.078, 8.311, 0.0], [-2.078, 10.389, 1.603], [-6.233, 6.233, 1.603], [2.078, 6.233, 1.603], [-2.078, 2.078, 1.603], [-2.078, 6.233, 1.603], [-4.156, 2.078, 3.206], [-4.156, 6.233, 3.206], [-4.156, 10.389, 3.206], [0.0, 2.078, 3.206], [0.0, 6.233, 3.206], [-4.156, 4.156, 4.554], [-4.156, 8.311, 4.554], [0.0, 0.0, 4.554], [0.0, 4.156, 4.554], [0.0, 8.311, 4.554], [-6.235, 4.161, 5.878], [-6.244, 8.332, 5.94], [2.063, 8.232, 5.914], [-2.07, 4.204, 5.889], [-2.067, 8.311, 5.934], [-2.05, 2.069, 7.378], [-6.214, 6.216, 7.491], [-2.126, 10.423, 7.504], [-2.063, 6.242, 7.565], [2.047, 6.211, 7.639], [-4.111, 2.321, 8.938], [-0.032, 1.752, 9.003], [-4.161, 6.423, 9.144], [-0.048, 5.992, 9.246], [-4.141, 10.329, 9.217], [-0.033, 3.755, 10.296], [-4.082, 4.364, 10.37], [3.964, 8.193, 10.611], [-4.355, 8.344, 10.678], [-0.409, 9.889, 11.41], [-0.254, 6.494, 11.68], [-3.49, 10.281, 11.846], [-6.338, 3.977, 11.874], [1.862, 8.591, 11.887], [-1.904, 4.096, 11.887], [-6.438, 7.903, 11.91], [-2.242, 8.21, 12.334], [2.054, 6.178, 12.641], [-0.104, 2.26, 12.695], [-4.135, 3.908, 12.691], [3.787, 7.94, 13.798], [-4.618, 8.674, 13.929], [-6.004, 5.83, 13.914], [-2.552, 5.925, 13.899], [-2.461, 2.331, 14.001], [0.225, 4.568, 13.966], [0.302, 7.9, 14.086], [-1.771, 10.601, 14.11], [-0.043, 2.03, 15.26], [-4.192, 4.127, 15.264], [2.073, 6.214, 15.267], [-2.16, 8.229, 15.408], [-3.968, 6.562, 16.497], [2.394, 8.641, 16.533], [-1.774, 3.844, 16.549], [-3.854, 10.049, 16.548], [-0.306, 9.977, 16.623], [1.681, 3.751, 16.54], [-6.63, 4.423, 16.546], [-0.41, 6.477, 16.594], [-0.027, 2.045, 17.833], [-2.13, 8.301, 17.883], [-4.226, 4.137, 17.836], [2.031, 6.193, 17.86], [0.264, 4.458, 19.174], [-1.832, 10.722, 19.183], [-5.895, 5.88, 19.181], [0.346, 7.981, 19.158], [3.806, 7.937, 19.117], [-2.416, 5.846, 19.087], [-2.49, 2.35, 19.121], [-4.604, 8.582, 19.115], [-4.228, 4.14, 20.403], [1.954, 6.155, 20.457], [0.041, 2.048, 20.43], [-2.062, 8.32, 20.401]]}}, {"contact_face": "(101)", "contact_strains_percent": [-0.2, -3.7], "area_angstrom2": 103.6, "formula": "Al20As48In24Ni29Zr62", "electron_barrier_eV": 0.48, "hole_barrier_eV": 0.88, "interface_energy_J_per_m2": -0.21, "rough_electron_barriers_at_the_semiconductors_upper_and_lower_faces_from_the_field_in_its_middle_eV": [0.54, 0.43], "depth_of_the_deepest_atom_whose_bonding_differs_from_the_bulks_angstrom": 5.9, "k_mesh": [4, 2, 1], "largest_force_eV_per_angstrom": 0.058, "relaxation_settled": true, "thickest_mixed_layer_angstrom": 2.3, "contact_atoms": 91, "contact_atoms_over_3.6_angstrom_from_the_semiconductors": 54, "structure_from_the_learned_potential": {"lattice_angstrom": [[8.311, 0.0, 0.0], [0.0, 12.467, 0.0], [0.725, 1.891, 37.702]], "species": ["Zr", "Zr", "Zr", "Zr", "Ni", "Ni", "Ni", "Ni", "Zr", "Zr", "Zr", "Zr", "As", "As", "As", "Zr", "As", "As", "As", "Zr", "In", "Ni", "Zr", "Zr", "Zr", "In", "In", "In", "As", "As", "As", "As", "As", "As", "In", "In", "Al", "Al", "Al", "Al", "Al", "Al", "As", "As", "As", "As", "As", "As", "In", "In", "In", "In", "In", "In", "As", "As", "As", "As", "As", "As", "Al", "Al", "Al", "Al", "Al", "Al", "As", "As", "As", "As", "As", "As", "In", "In", "In", "In", "In", "In", "As", "As", "As", "As", "As", "As", "Al", "Al", "Al", "Al", "Al", "Al", "As", "As", "As", "As", "As", "As", "In", "In", "In", "In", "In", "Zr", "Al", "In", "As", "As", "As", "Al", "As", "As", "As", "Zr", "Zr", "Zr", "Zr", "Zr", "Ni", "Ni", "Ni", "Ni", "Zr", "Zr", "Zr", "Zr", "Zr", "Zr", "Zr", "Ni", "Ni", "Ni", "Ni", "Zr", "Zr", "Zr", "Zr", "Zr", "Zr", "Zr", "Zr", "Ni", "Ni", "Ni", "Ni", "Zr", "Zr", "Zr", "Zr", "Zr", "Zr", "Zr", "Zr", "Ni", "Ni", "Ni", "Ni", "Zr", "Zr", "Zr", "Zr", "Zr", "Zr", "Zr", "Zr", "Ni", "Ni", "Ni", "Ni", "Zr", "Zr", "Zr", "Zr", "Zr", "Zr", "Zr", "Zr", "Ni", "Ni", "Ni", "Ni", "Zr", "Zr", "Zr", "Zr"], "cartesian_positions_angstrom": [[6.882, 6.987, -14.314], [2.684, 9.963, -14.389], [2.953, 3.829, -14.483], [6.776, 0.819, -14.227], [4.269, 1.666, -14.115], [4.437, 7.946, -13.98], [8.604, 11.242, -13.762], [8.631, 4.61, -14.038], [6.126, 3.903, -13.994], [1.805, 6.771, -13.788], [1.684, 1.126, -13.21], [6.047, 10.198, -13.605], [8.531, 8.947, -13.173], [3.996, 11.974, -13.124], [7.412, 5.488, -12.06], [4.412, 5.884, -12.093], [4.508, 2.908, -12.082], [7.727, -0.072, -11.789], [3.111, 8.476, -12.038], [7.346, 2.691, -11.253], [1.759, 4.139, -11.784], [7.812, 10.042, -11.242], [2.163, 10.874, -11.188], [0.796, 7.452, -10.881], [4.983, 0.509, -10.881], [5.72, 8.675, -11.044], [2.035, 1.452, -10.097], [6.417, 4.799, -9.364], [4.839, 6.903, -9.295], [0.787, 9.632, -9.25], [4.037, 10.655, -8.957], [8.23, 2.154, -8.662], [8.638, 6.167, -8.462], [4.29, 1.852, -8.63], [2.735, 5.258, -9.297], [6.845, 11.21, -9.078], [-0.286, 0.225, -7.191], [8.424, 4.076, -7.147], [8.574, 8.266, -7.243], [3.926, -0.054, -7.217], [4.064, 3.921, -7.359], [4.371, 8.59, -7.494], [6.003, 0.004, -5.826], [6.198, 4.174, -5.989], [6.385, 8.38, -6.018], [1.84, -0.025, -5.916], [2.144, 4.11, -5.814], [2.348, 8.333, -5.962], [6.233, 10.389, -4.298], [6.233, 2.078, -4.298], [6.233, 6.233, -4.298], [2.078, 10.389, -4.298], [2.078, 2.078, -4.298], [2.078, 6.233, -4.298], [0.0, 10.389, -2.695], [0.0, 2.078, -2.695], [0.0, 6.233, -2.695], [4.156, 10.389, -2.695], [4.156, 2.078, -2.695], [4.156, 6.233, -2.695], [0.0, 0.0, -1.348], [8.311, 4.156, -1.348], [8.311, 8.311, -1.348], [4.156, 0.0, -1.348], [4.156, 4.156, -1.348], [4.156, 8.311, -1.348], [6.233, 0.0, 0.0], [6.233, 4.156, 0.0], [6.233, 8.311, 0.0], [2.078, 0.0, 0.0], [2.078, 4.156, 0.0], [2.078, 8.311, 0.0], [6.233, 10.389, 1.603], [6.233, 2.078, 1.603], [6.233, 6.233, 1.603], [2.078, 10.389, 1.603], [2.078, 2.078, 1.603], [2.078, 6.233, 1.603], [0.0, 10.389, 3.206], [0.0, 2.078, 3.206], [0.0, 6.233, 3.206], [4.156, 10.389, 3.206], [4.156, 2.078, 3.206], [4.156, 6.233, 3.206], [0.0, 0.0, 4.554], [8.311, 4.156, 4.554], [8.311, 8.311, 4.554], [4.156, 0.0, 4.554], [4.156, 4.156, 4.554], [4.156, 8.311, 4.554], [6.285, -0.12, 6.082], [6.238, 4.545, 5.923], [6.22, 7.896, 5.823], [2.085, -0.127, 5.953], [2.029, 4.145, 5.774], [2.124, 8.304, 5.934], [5.844, 2.444, 7.333], [2.335, 2.074, 7.371], [2.29, 6.149, 7.458], [6.29, 9.883, 7.438], [2.054, 10.258, 7.731], [5.977, 6.427, 8.169], [6.541, 0.228, 8.766], [3.956, 4.144, 8.836], [0.118, 7.199, 8.885], [0.084, 2.059, 8.928], [4.47, 10.983, 9.036], [7.855, 4.746, 9.852], [7.942, 10.857, 9.876], [3.936, 7.658, 9.965], [3.649, 1.532, 10.332], [2.106, 11.904, 10.364], [6.123, 2.617, 10.535], [6.275, 8.868, 10.44], [2.098, 5.804, 10.634], [1.364, 8.864, 10.84], [7.91, 0.569, 10.871], [3.832, 9.858, 11.051], [7.825, 6.828, 11.132], [3.668, 3.682, 11.334], [1.228, 2.68, 11.293], [5.369, 5.65, 11.366], [5.367, -0.423, 11.352], [7.962, 10.878, 12.69], [7.884, 4.687, 12.8], [3.737, 7.843, 12.788], [3.708, 1.578, 13.031], [1.222, 6.905, 13.014], [1.205, 0.55, 13.031], [5.442, 9.92, 13.049], [5.38, 3.672, 13.187], [2.825, 10.907, 13.318], [7.006, 1.584, 13.372], [6.985, 7.815, 13.404], [2.775, 4.759, 13.53], [1.206, 8.873, 14.866], [5.342, 5.756, 14.88], [1.153, 2.627, 14.884], [5.36, -0.514, 14.84], [2.803, 0.49, 15.268], [7.008, 9.891, 15.176], [2.825, 6.824, 15.235], [6.972, 3.643, 15.244], [0.292, -0.483, 15.545], [4.465, 8.892, 15.582], [0.282, 5.766, 15.589], [4.421, 2.656, 15.697], [2.791, 10.925, 17.0], [6.962, 7.832, 16.974], [2.77, 4.719, 17.008], [6.938, 1.564, 16.974], [4.395, 0.528, 17.36], [0.269, 9.927, 17.312], [4.422, 6.816, 17.325], [0.249, 3.655, 17.342], [1.853, 1.579, 17.705], [6.046, 10.936, 17.675], [1.883, 7.82, 17.698], [6.035, 4.701, 17.694], [4.384, 8.884, 19.072], [0.244, 5.728, 19.04], [4.358, 2.644, 19.062], [0.199, -0.456, 19.092], [5.968, 0.522, 19.447], [1.844, 9.908, 19.431], [6.029, 6.804, 19.411], [1.835, 3.593, 19.493], [3.426, -0.456, 19.868], [7.633, 8.898, 19.809], [3.502, 5.742, 19.788], [7.63, 2.582, 19.801], [5.981, 10.937, 21.281], [1.815, 7.765, 21.194], [6.004, 4.651, 21.102], [1.773, 1.617, 21.497], [7.581, 0.629, 21.71], [3.428, 9.88, 21.53], [7.629, 6.81, 21.476], [3.413, 3.651, 21.595], [5.075, 1.558, 21.821], [0.897, 10.946, 21.827], [5.125, 7.852, 21.926], [0.97, 4.661, 21.846]]}, "structure_relaxed_in_r2scan": {"lattice_angstrom": [[8.311, 0.0, 0.0], [0.0, 12.467, 0.0], [0.675, 1.864, 37.668]], "species": ["Zr", "Zr", "Zr", "Zr", "Ni", "Ni", "Ni", "Ni", "Zr", "Zr", "Zr", "Zr", "As", "As", "As", "Zr", "As", "As", "As", "Zr", "In", "Ni", "Zr", "Zr", "Zr", "In", "In", "In", "As", "As", "As", "As", "As", "As", "In", "In", "Al", "Al", "Al", "Al", "Al", "Al", "As", "As", "As", "As", "As", "As", "In", "In", "In", "In", "In", "In", "As", "As", "As", "As", "As", "As", "Al", "Al", "Al", "Al", "Al", "Al", "As", "As", "As", "As", "As", "As", "In", "In", "In", "In", "In", "In", "As", "As", "As", "As", "As", "As", "Al", "Al", "Al", "Al", "Al", "Al", "As", "As", "As", "As", "As", "As", "In", "In", "In", "In", "In", "Zr", "Al", "In", "As", "As", "As", "Al", "As", "As", "As", "Zr", "Zr", "Zr", "Zr", "Zr", "Ni", "Ni", "Ni", "Ni", "Zr", "Zr", "Zr", "Zr", "Zr", "Zr", "Zr", "Ni", "Ni", "Ni", "Ni", "Zr", "Zr", "Zr", "Zr", "Zr", "Zr", "Zr", "Zr", "Ni", "Ni", "Ni", "Ni", "Zr", "Zr", "Zr", "Zr", "Zr", "Zr", "Zr", "Zr", "Ni", "Ni", "Ni", "Ni", "Zr", "Zr", "Zr", "Zr", "Zr", "Zr", "Zr", "Zr", "Ni", "Ni", "Ni", "Ni", "Zr", "Zr", "Zr", "Zr", "Zr", "Zr", "Zr", "Zr", "Ni", "Ni", "Ni", "Ni", "Zr", "Zr", "Zr", "Zr"], "cartesian_positions_angstrom": [[6.911, 7.041, -14.235], [2.744, 9.972, -14.356], [3.042, 3.806, -14.498], [6.92, 0.896, -14.332], [4.401, 1.673, -14.072], [4.507, 7.966, -13.881], [8.642, 11.276, -13.869], [8.732, 4.541, -14.014], [6.207, 3.951, -14.004], [1.802, 6.787, -13.757], [1.735, 1.124, -13.188], [6.114, 10.292, -13.594], [8.614, 9.007, -13.172], [3.985, 11.959, -13.064], [7.494, 5.478, -12.066], [4.396, 5.821, -12.132], [4.589, 2.956, -12.065], [7.742, -0.071, -11.831], [3.112, 8.456, -11.991], [7.346, 2.73, -11.256], [1.805, 4.121, -11.774], [7.762, 10.022, -11.239], [2.081, 10.847, -11.156], [0.781, 7.499, -10.894], [5.022, 0.583, -10.885], [5.812, 8.449, -11.226], [2.025, 1.487, -10.078], [6.394, 4.844, -9.369], [4.808, 6.926, -9.299], [0.721, 9.658, -9.222], [4.002, 10.638, -8.928], [8.184, 2.154, -8.658], [8.64, 6.169, -8.468], [4.305, 1.85, -8.59], [2.744, 5.22, -9.293], [6.711, 11.136, -9.122], [-0.327, 0.16, -7.261], [8.444, 4.077, -7.158], [8.527, 8.258, -7.24], [3.893, -0.069, -7.208], [4.081, 3.919, -7.338], [4.338, 8.592, -7.505], [5.991, 0.005, -5.824], [6.219, 4.168, -5.969], [6.346, 8.369, -5.999], [1.8, -0.021, -5.913], [2.157, 4.115, -5.805], [2.315, 8.329, -5.955], [6.233, 10.389, -4.298], [6.233, 2.078, -4.298], [6.233, 6.233, -4.298], [2.078, 10.389, -4.298], [2.078, 2.078, -4.298], [2.078, 6.233, -4.298], [0.0, 10.389, -2.695], [0.0, 2.078, -2.695], [0.0, 6.233, -2.695], [4.156, 10.389, -2.695], [4.156, 2.078, -2.695], [4.156, 6.233, -2.695], [0.0, 0.0, -1.348], [8.311, 4.156, -1.348], [8.311, 8.311, -1.348], [4.156, 0.0, -1.348], [4.156, 4.156, -1.348], [4.156, 8.311, -1.348], [6.233, 0.0, 0.0], [6.233, 4.156, 0.0], [6.233, 8.311, 0.0], [2.078, 0.0, 0.0], [2.078, 4.156, 0.0], [2.078, 8.311, 0.0], [6.233, 10.389, 1.603], [6.233, 2.078, 1.603], [6.233, 6.233, 1.603], [2.078, 10.389, 1.603], [2.078, 2.078, 1.603], [2.078, 6.233, 1.603], [0.0, 10.389, 3.206], [0.0, 2.078, 3.206], [0.0, 6.233, 3.206], [4.156, 10.389, 3.206], [4.156, 2.078, 3.206], [4.156, 6.233, 3.206], [0.0, 0.0, 4.554], [8.311, 4.156, 4.554], [8.311, 8.311, 4.554], [4.156, 0.0, 4.554], [4.156, 4.156, 4.554], [4.156, 8.311, 4.554], [6.284, -0.084, 6.075], [6.239, 4.524, 5.918], [6.216, 7.928, 5.83], [2.088, -0.057, 5.927], [2.034, 4.173, 5.773], [2.112, 8.355, 5.947], [5.89, 2.455, 7.39], [2.407, 2.118, 7.412], [2.347, 6.189, 7.445], [6.276, 9.912, 7.45], [2.074, 10.365, 7.711], [5.874, 6.49, 8.195], [6.484, 0.217, 8.822], [4.012, 4.161, 8.854], [0.119, 7.016, 8.88], [0.099, 2.022, 8.928], [4.46, 10.963, 9.076], [7.814, 4.749, 9.901], [7.985, 10.813, 9.872], [3.937, 7.617, 9.972], [3.694, 1.504, 10.32], [2.112, 11.896, 10.438], [6.124, 2.61, 10.613], [6.259, 8.839, 10.486], [2.096, 5.774, 10.671], [1.354, 8.799, 10.935], [7.874, 0.517, 10.889], [3.803, 9.816, 11.077], [7.832, 6.82, 11.182], [3.667, 3.653, 11.336], [1.218, 2.658, 11.312], [5.373, 5.647, 11.416], [5.348, -0.469, 11.422], [7.96, 10.822, 12.677], [7.933, 4.658, 12.831], [3.743, 7.807, 12.798], [3.723, 1.537, 13.007], [1.238, 6.905, 13.024], [1.237, 0.514, 13.014], [5.466, 9.901, 13.087], [5.413, 3.645, 13.214], [2.84, 10.876, 13.369], [7.045, 1.54, 13.394], [6.948, 7.77, 13.423], [2.825, 4.731, 13.536], [1.198, 8.838, 14.847], [5.357, 5.729, 14.902], [1.185, 2.598, 14.883], [5.378, -0.53, 14.849], [2.811, 0.461, 15.263], [7.012, 9.858, 15.184], [2.825, 6.806, 15.237], [6.998, 3.612, 15.249], [0.307, -0.521, 15.522], [4.466, 8.877, 15.587], [0.295, 5.752, 15.6], [4.434, 2.631, 15.689], [2.792, 10.913, 16.987], [6.959, 7.826, 16.976], [2.788, 4.708, 16.979], [6.962, 1.549, 16.953], [4.403, 0.517, 17.351], [0.264, 9.924, 17.306], [4.426, 6.807, 17.325], [0.278, 3.639, 17.333], [1.878, 1.562, 17.711], [6.042, 10.934, 17.677], [1.875, 7.814, 17.693], [6.074, 4.7, 17.686], [4.372, 8.892, 19.067], [0.25, 5.738, 19.019], [4.392, 2.637, 19.046], [0.192, -0.479, 19.075], [5.977, 0.498, 19.459], [1.817, 9.892, 19.416], [6.005, 6.818, 19.416], [1.871, 3.585, 19.45], [3.418, -0.465, 19.85], [7.608, 8.918, 19.81], [3.522, 5.737, 19.748], [7.639, 2.586, 19.767], [5.956, 10.946, 21.28], [1.825, 7.745, 21.162], [6.026, 4.662, 21.078], [1.782, 1.624, 21.405], [7.584, 0.633, 21.654], [3.378, 9.864, 21.496], [7.624, 6.874, 21.451], [3.458, 3.62, 21.575], [5.077, 1.55, 21.843], [0.883, 10.951, 21.823], [5.088, 7.869, 21.943], [1.009, 4.68, 21.787]]}}], "notes_on_the_results": {"notes": ["in cell 1 the two interfaces together are rich in the semiconductor's anions, as the search could choose among a face's endings and add atoms; a real contact with fewer to draw on could have another barrier", "in all of its cells the two crystals have mixed, so the interface isn't abrupt: the barrier there is that of the mixed layer found, and not of the contact's own crystal and face, and the interface energy includes the heat of that reaction, as far as this thin cell and short search let it go", "the search could add or remove atoms at the chemical potentials given, as if from a reservoir, and the interface energy includes what that gained; had the two crystals been their only source, with pure elements left over or the alloy's proportions shifted, the same cells would give −0.11 J/m², or less if those elements reacted in turn", "along (001) this ordered alloy is a stack of pure planes, and the search tried only three of each face's four endings, so which parent compound's layer meets the contact, and a surplus of up to a plane, may come from that limit or from only a slight preference"]}, "run_times": ["structure search with the learned potential PET-MAD, 2 runs (145 to 183 atoms): 812 to 980 s each on 16 vCPUs (AMD EPYC).", "r²SCAN relaxation in our DFT code (145 atoms): 259 s on 16 vCPUs (AMD EPYC).", "r²SCAN single point in our DFT code (145 atoms): 304 s on 60 vCPUs (AMD EPYC).", "r²SCAN relaxation in our DFT code (183 atoms): 192 s on 60 vCPUs (AMD EPYC).", "r²SCAN single point in our DFT code (183 atoms): 136 s on 60 vCPUs (AMD EPYC)."]}